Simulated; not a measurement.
{"formula": "CrZn2Al8", "space_group": "C2/m", "property": "magnetic ground state among collinear orders", "method": {"name": "r²SCAN", "program": "dft", "known_error": "On metals of V to Ni other than oxides and halides in our tests, it told rightly whether a magnet has a net moment or is an antiferromagnet in 82 of 96, made strong magnets' net moments 14% too large on average, and gave moments to 13 of 22 that have no magnetic order. Its competing phases and elements may have used any of our builds. Put on one zero, their energies agreed within 0.13 meV per atom in nine of ten, but about one magnetic run in fifty ended in another state."}, "notes": ["The moments are spins alone, and a site's is that within a sphere whose radius is about 0.4 of its atom's shortest bond.", "A label such as Al2 counts that element's sites, in the structure's order.", "Moments that are too large can reverse the polarisation's sign, as they do in iron.", "r²SCAN puts the magnetic metals Cr, Fe and Co too low in energy beside many of their compounds, so one that has been made can seem unstable, most of all where that element is among its competing phases.", "In our tests r²SCAN made most magnetic metals' net moments too large, a few by over half. A weak moment can be several times too large, and even a large one may not be real."], "caution": "Some of these results are doubtful; see the notes after them.", "structure": {"cell": {"a": 14.123, "b": 3.91, "c": 6.319, "beta": 104.3}, "sites": [["Cr", "2a", 0, 0, 0], ["Zn", "4i", 0.279, 0, 0.3779], ["Al", "4i", 0.0915, 0, 0.438], ["Al", "4i", 0.1801, 0, 0.9039], ["Al", "4i", 0.3643, 0, 0.8293], ["Al", "4i", 0.4562, 0, 0.2722]], "relaxed_in": "r²SCAN", "starting_structure": "a calculated one from the Alexandria database"}, "values": {"magnetic_order": "ferromagnetic", "kind_of_order_is_decided_in_this_method": false, "net_moment_μB_per_formula_unit": 2.68, "magnetisation_T": 0.18, "site_moments_μB": {"Cr": 2.8, "Al2": -0.04, "Al3": -0.03, "Al4": -0.04}, "spin_polarisation_at_fermi_level_percent": -1, "list_of_orders": [{"order": "parallel spins", "energy_meV_per_magnetic_atom": 0}, {"order": "spins opposed in none of the Cr–Cr pairs at 3.90 Å, none at 6.32 Å and all at 7.35 Å", "energy_meV_per_magnetic_atom": 4.5}, {"order": "spins opposed in none of the Cr–Cr pairs at 3.90 Å, half at 6.32 Å and all at 7.35 Å", "energy_meV_per_magnetic_atom": 29}, {"order": "spins opposed in none of the Cr–Cr pairs at 3.90 Å, all at 6.32 Å and all at 7.35 Å", "energy_meV_per_magnetic_atom": 34}, {"order": "spins opposed in all of the Cr–Cr pairs at 3.90 Å, none at 6.32 Å and half at 7.35 Å", "energy_meV_per_magnetic_atom": 105}]}, "ground_state": {"method": "r²SCAN", "program": "dft", "energy_above_hull_meV_per_atom": 56}, "notes_on_the_results": {"notes": ["By their coarse meshes of k-points, the list's energies can be several meV off.", "The polarisation is averaged over about 0.1 eV, and is negative since it favours the minority spin.", "The magnetic order is undecided, since the lowest states are too close to rank with confidence. One of them has opposed spins and no net moment, and the values are for another.", "This is the lowest state found from eight collinear starts. The list's distances and energies, per Cr, are from rougher runs with fewer k-points, on the structure relaxed from parallel spins. With the two compared states relaxed and with the full k-points, the best other state lies 0.4 meV per Cr higher. The list leaves out further states, from +73 up."]}}